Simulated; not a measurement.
{"formula": "Y3ZrZn4", "space_group": "P4/mmm", "property": "a calculation that gave no result", "of": {"calculation": "a slab", "settings": {"faces": 3, "most_electrons": 2100, "hybrid_electrons": 1200, "states": true, "thickness": 12, "hybrid": false}, "face": "(1 0 0)", "cut": "2 of 2"}, "method": {"name": "a slab, for the crystal as relaxed in r²SCAN", "program": "dft"}, "caution": "The crystal's structure or ground state is in some doubt; see the notes after the results.", "structure": {"cell": {"a": 3.515, "c": 13.907}, "sites": [["Y", "1a", 0, 0, 0], ["Y", "2g", 0, 0, 0.2598], ["Zr", "1b", 0, 0, 0.5], ["Zn", "2h", 0.5, 0.5, 0.13], ["Zn", "2h", 0.5, 0.5, 0.3925]], "relaxed_in": "r²SCAN", "starting_structure": "a calculated one from the Alexandria database"}, "ground_state": {"method": "r²SCAN", "program": "dft", "energy_above_hull_meV_per_atom": 21, "magnetic_order": "antiferromagnetic"}, "notes_on_the_results": {"notes": ["The slab of (1 0 0) gave no values. A run needed more time or memory than it was given.", "The remaining notes are on the crystal's structure and ground state.", "DFT often gives a metal weak moments that the real one lacks, so this one's may not be real."]}, "run_times": {"this_calculation": ["The learned potential PET-OMat, first guess at the structure, which DFT may not use (32 atoms): 8 s on 4 vCPUs (AMD EPYC).", "The learned potential PET-OMat, screening and relaxations of candidate slabs, 4 runs: from 10 s (at most 120 atoms) to 2.2 min (at most 96 atoms, 3 faces) on 16 vCPUs (AMD EPYC), summing to 4.9 min.", "r²SCAN relaxation in a fixed cell, 2 runs (32 atoms, 64 k-points, spin-polarised, cell with vacuum): 72 s (3 steps) and 3.4 min (4 steps) on 16 vCPUs.", "r²SCAN relaxation in a fixed cell, 4 runs (96 atoms, 12 k-points, spin-polarised, cell with vacuum): from 41 min to 2.1 h (both of those: 13 steps) on 32 vCPUs (Intel Xeon), summing to 5.1 h.", "r²SCAN single point, 6 runs (spin-polarised): from 37 s (32 atoms, 121 k-points, cell with vacuum) to 22 min (96 atoms, 16 k-points, cell with vacuum) on 16 vCPUs, summing to 44 min.", "r²SCAN single point, 3 runs (96 atoms, 16 k-points, spin-polarised, cell with vacuum): 33 to 48 min each on 32 vCPUs (Intel Xeon), summing to 1.9 h.", "r²SCAN relaxation in a fixed cell, with its SCF unconverged, 2 runs (96 atoms, 12 k-points, spin-polarised, cell with vacuum): 2.6 h and 14 h (3 steps) on 32 vCPUs (Intel Xeon).", "r²SCAN relaxation in a fixed cell, out of memory (96 atoms, 12 k-points, spin-polarised, cell with vacuum): 6 s on 32 vCPUs (Intel Xeon).", "Together these used 779 vCPU-hours."]}}